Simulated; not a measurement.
{"material": "amorphous Sc₂Zr₂O₇ on monolayer WSe₂", "family": "amorphous insulators on monolayer channels", "design": {"channel": "WSe2", "host": "Sc", "guest": "Zr", "share": 0.5, "nitrogen": 0}, "what": "one periodic stack of amorphous Sc₂Zr₂O₇ and monolayer WSe₂, with two interfaces", "formula": "Sc22W12Zr22H8O81Se24", "method": "A stack is periodic, with one perfect trigonal prismatic sheet of 12 formula units between the two faces of a film of the insulator. The film was melted and quenched alone by the learned potential PET-MAD, with every mass set to 25 u, and four hydrogens on each face, which extra anions balance (two H₂O in an oxide). Restraints kept it within 21 Å, the anions apart, and each hydrogen on an anion near its face. That potential, with D3's dispersion, laid the sheet on the film and set the stack's height. Then r²SCAN+rVV10 relaxed its atoms for up to about eight steps at Γ, and r²SCAN at one other k-point lined up the sheet and the film's middle by the potentials at their atoms. The insulator's edges are medians over 6 cells of the glass alone, which PET-MAD quenched and r²SCAN relaxed. They are from PBE0 with 1/ε∞ of exact exchange, in one snapshot of PET-MAD's zero-point and 300 K vibrations. The sheet is cut from the 2H crystal, as r²SCAN+rVV10 relaxes that. Its edges are the free sheet's in HSE06, each moved as spin–orbit coupling moves r²SCAN's. The code is our DFT code, but for the crystal, the spin–orbit shifts and the glass's ε∞, which are VASP's.", "check_against_measurements": {"summary": "This method failed its check, against 20 barriers for holes by photoemission on MoS₂ and WS₂ of one or more layers. A change of insulator was 1.31 eV off (root mean square), where 0.5 was allowed and predicting no change gives 1.28. The values were 1.0 eV off, and the worst, one each of TiO₂ and ZnO, 2.5 eV. Three changes of channel on silica were 0.95 eV off, against 0.57. Six conduction edges by internal photoemission were from 0.4 eV too low to 1.4 eV too high. These figures are from before hydrogen was tethered to the anions in the melt. The channel's gap, which the barrier for electrons subtracts, is unchecked, as are the density, the permittivity and the bonds.", "properties": {}}, "caveats": ["The barriers rest on the dipoles of the film's faces, which the potential and the assumed amount of hydrogen set, and the standard errors leave that out. The potential feels no long-range field, and nothing keeps a film unpolarised. So a stack's barriers are for the film's middle, between faces whose own can differ by 2 eV. An insulator that is grown on a sheet may meet it quite differently, and its screening of the sheet's gap isn't included.", "A stack has a gap if r²SCAN gives it over 0.3 eV at its one k-point. The others are averaged in, and the mean is unsound if they are the majority.", "By our own rule, a cell is partly crystallised if its cations' strongest Bragg peak is over half a perfect crystal's. Glassy ones have 0.15 to 0.4 of it, and some lie between.", "The hybrid's gaps of these glasses can miss those of real films by about 2 eV either way. Silica's is 9.9 eV against a measured 8.9 (Afanas'ev and Stesmans, 2000).", "The quick quench leaves defects in some films, such as molecules of water, or silicon with under four anions."], "this_stack": {"electron_barrier_ev": 2.15, "hole_barrier_ev": 1.883, "r2scan_gap_at_one_k_point_ev": 2.198}, "mean_of_all_stacks": {"electron_barrier_ev": 1.65, "hole_barrier_ev": 2.384, "percent_with_a_gap": 100.0}, "partly_crystallised": false, "strongest_bragg_peak_of_the_cations": 0.405, "closest_pair_across_without_hydrogen": {"atoms": "Se–O", "angstrom": 2.76}, "hydrogens_on_no_anion": 0, "oxygens_with_two_or_more_hydrogens": 0, "quench_ps": 14.7, "structure_from_learned_potential": {"lattice_angstrom": [[11.424, 0.0, 0.0], [-5.712, 9.894, 0.0], [0.0, 0.0, 23.33]], "sites_fractional": [["W", 0.1567, 0.6607, 0.081], ["Se", 0.8228, 0.326, 0.0103], ["Se", 0.8232, 0.3262, 0.1532], ["W", 0.3236, 0.9921, 0.0823], ["Se", 0.9882, 0.6597, 0.011], ["Se", 0.9896, 0.657, 0.1538], ["W", 0.158, 0.1599, 0.0835], ["Se", 0.8246, 0.8281, 0.0121], ["Se", 0.8213, 0.8255, 0.1544], ["W", 0.3237, 0.4937, 0.0816], ["Se", 0.9921, 0.1589, 0.0127], ["Se", 0.9903, 0.1613, 0.1539], ["W", 0.4901, 0.8266, 0.0814], ["Se", 0.1567, 0.493, 0.0099], ["Se", 0.1566, 0.495, 0.1516], ["W", 0.4889, 0.3261, 0.082], ["Se", 0.1533, 0.9895, 0.0132], ["Se", 0.1568, 0.9919, 0.1544], ["W", 0.6557, 0.6595, 0.0821], ["Se", 0.3223, 0.3254, 0.0111], ["Se", 0.3239, 0.3282, 0.1538], ["W", 0.8224, 0.993, 0.0831], ["Se", 0.4903, 0.6596, 0.01], ["Se", 0.4893, 0.6604, 0.1532], ["W", 0.6561, 0.1595, 0.0818], ["Se", 0.324, 0.8271, 0.0097], ["Se", 0.3232, 0.8254, 0.1529], ["W", 0.8221, 0.4923, 0.0821], ["Se", 0.4887, 0.1591, 0.0104], ["Se", 0.4899, 0.1597, 0.1533], ["W", 0.9882, 0.824, 0.0839], ["Se", 0.6558, 0.4927, 0.0105], ["Se", 0.6549, 0.4925, 0.1531], ["W", 0.9899, 0.3273, 0.0818], ["Se", 0.6579, 0.9936, 0.0105], ["Se", 0.6552, 0.9931, 0.1535], ["Sc", 0.2749, 0.5716, 0.3127], ["O", 0.2552, 0.3067, 0.604], ["Zr", 0.8786, 0.1796, 0.535], ["Sc", 0.9377, 0.5111, 0.8018], ["Sc", 0.3807, 0.5093, 0.7629], ["O", 0.3781, 0.86, 0.6419], ["O", 0.0698, 0.0329, 0.8156], ["O", 0.3285, 0.0176, 0.362], ["O", 0.9763, 0.0734, 0.341], ["O", 0.8387, 0.4713, 0.7245], ["O", 0.9197, 0.7191, 0.4112], ["O", 0.3762, 0.8699, 0.7492], ["Zr", 0.1102, 0.3382, 0.6421], ["O", 0.9563, 0.6622, 0.5365], ["O", 0.8757, 0.1954, 0.4395], ["O", 0.9299, 0.2837, 0.6904], ["O", 0.6297, 0.9441, 0.6966], ["Zr", 0.0467, 0.18, 0.4131], ["Zr", 0.5406, 0.8347, 0.7714], ["O", 0.2306, 0.543, 0.6185], ["O", 0.0623, 0.1948, 0.5041], ["Sc", 0.924, 0.61, 0.3366], ["O", 0.2749, 0.0872, 0.7392], ["O", 0.6865, 0.6045, 0.7275], ["O", 0.7253, 0.2266, 0.5116], ["O", 0.1862, 0.7688, 0.436], ["Zr", 0.432, 0.1983, 0.4001], ["O", 0.0033, 0.9684, 0.437], ["O", 0.1176, 0.1886, 0.7026], ["Zr", 0.7653, 0.3215, 0.6626], ["Sc", 0.1221, 0.5468, 0.4253], ["Sc", 0.471, 0.0732, 0.7704], ["Sc", 0.0556, 0.2908, 0.768], ["O", 0.8359, 0.7084, 0.6314], ["O", 0.2521, 0.2282, 0.4217], ["Zr", 0.8266, 0.0673, 0.6806], ["O", 0.7453, 0.4835, 0.3812], ["O", 0.7997, 0.737, 0.5095], ["O", 0.777, 0.5538, 0.2771], ["O", 0.7195, 0.9856, 0.5115], ["O", 0.3396, 0.4092, 0.5055], ["O", 0.5471, 0.6484, 0.4535], ["O", 0.9983, 0.3619, 0.5782], ["O", 0.1528, 0.386, 0.3962], ["Sc", 0.6504, 0.699, 0.6617], ["O", 0.7194, 0.8672, 0.6073], ["Zr", 0.2569, 0.9209, 0.6084], ["O", 0.4743, 0.8844, 0.4252], ["O", 0.2302, 0.5956, 0.5085], ["Zr", 0.3547, 0.4495, 0.4218], ["O", 0.0696, 0.6524, 0.8651], ["Zr", 0.0564, 0.9771, 0.7321], ["O", 0.8804, 0.0749, 0.8921], ["O", 0.7251, 0.1386, 0.6184], ["O", 0.9548, 0.7771, 0.7578], ["Sc", 0.6559, 0.7839, 0.5262], ["O", 0.4335, 0.3849, 0.72], ["O", 0.9526, 0.1142, 0.6064], ["O", 0.4839, 0.2836, 0.3112], ["O", 0.2999, 0.9688, 0.8362], ["O", 0.368, 0.6778, 0.8105], ["Sc", 0.5641, 0.9327, 0.6078], ["Sc", 0.9589, 0.6599, 0.685], ["O", 0.4452, 0.5465, 0.3304], ["O", 0.7195, 0.922, 0.3899], ["O", 0.1476, 0.413, 0.271], ["O", 0.1009, 0.9807, 0.5437], ["Sc", 0.7914, 0.3642, 0.4412], ["Sc", 0.6734, 0.0497, 0.4374], ["O", 0.1957, 0.1344, 0.9079], ["Zr", 0.5422, 0.7477, 0.3761], ["O", 0.1516, 0.6578, 0.3331], ["Zr", 0.5482, 0.2028, 0.5438], ["O", 0.6044, 0.2347, 0.7186], ["Zr", 0.0002, 0.0041, 0.8959], ["O", 0.577, 0.5926, 0.5865], ["O", 0.5104, 0.4135, 0.4043], ["O", 0.9385, 0.4386, 0.3704], ["O", 0.4833, 0.2412, 0.8169], ["O", 0.8826, 0.4999, 0.6169], ["O", 0.2343, 0.3311, 0.8169], ["O", 0.1109, 0.649, 0.7519], ["O", 0.9062, 0.7947, 0.8803], ["O", 0.4724, 0.7589, 0.5525], ["O", 0.3536, 0.134, 0.6035], ["Sc", 0.3553, 0.8036, 0.4989], ["Zr", 0.8889, 0.8837, 0.3687], ["Sc", 0.7968, 0.1329, 0.8333], ["O", 0.9837, 0.8162, 0.3092], ["Zr", 0.0406, 0.8188, 0.4819], ["Sc", 0.6074, 0.4032, 0.7638], ["Zr", 0.7701, 0.6945, 0.8016], ["O", 0.4286, 0.7838, 0.3147], ["O", 0.4697, 0.0003, 0.5483], ["O", 0.3294, 0.6249, 0.4016], ["Sc", 0.9364, 0.9117, 0.6049], ["O", 0.9346, 0.3358, 0.8193], ["Zr", 0.3111, 0.837, 0.366], ["O", 0.6327, 0.3472, 0.6056], ["Sc", 0.2626, 0.678, 0.6893], ["Sc", 0.2462, 0.7668, 0.8134], ["O", 0.4007, 0.1863, 0.4906], ["Zr", 0.0682, 0.5678, 0.5611], ["Sc", 0.7056, 0.5945, 0.4411], ["O", 0.6007, 0.0272, 0.8116], ["O", 0.1959, 0.4524, 0.7208], ["O", 0.6974, 0.6941, 0.3592], ["O", 0.2031, 0.815, 0.5372], ["Zr", 0.757, 0.5544, 0.5704], ["O", 0.602, 0.1892, 0.4141], ["Zr", 0.2355, 0.1975, 0.5282], ["O", 0.9717, 0.4779, 0.4821], ["O", 0.6943, 0.8198, 0.8053], ["O", 0.5413, 0.5294, 0.8194], ["O", 0.8816, 0.1035, 0.7671], ["Sc", 0.3162, 0.2277, 0.6744], ["O", 0.6925, 0.4462, 0.4952], ["O", 0.1239, 0.6981, 0.6383], ["O", 0.0978, 0.9157, 0.6551], ["Zr", 0.2847, 0.1334, 0.833], ["O", 0.771, 0.52, 0.8243], ["O", 0.4723, 0.674, 0.7067], ["O", 0.8836, 0.926, 0.6895], ["Sc", 0.3709, 0.5521, 0.5625], ["Zr", 0.6142, 0.4962, 0.3222], ["H", 0.4735, 0.2239, 0.28], ["H", 0.9634, 0.3891, 0.3443], ["H", 0.1144, 0.3182, 0.2664], ["H", 0.9942, 0.8421, 0.2695], ["H", 0.2281, 0.3479, 0.857], ["H", 0.5229, 0.4994, 0.8585], ["H", 0.9603, 0.7503, 0.8811], ["H", 0.0631, 0.6286, 0.905]]}, "structure_after_r2scan": {"lattice_angstrom": [[11.424, 0.0, 0.0], [-5.712, 9.894, 0.0], [0.0, 0.0, 23.33]], "sites_fractional": [["W", 0.0847, 0.6599, 0.0964], ["Se", 0.7502, 0.325, 0.0263], ["Se", 0.7498, 0.3251, 0.17], ["W", 0.2504, 0.991, 0.0962], ["Se", 0.9159, 0.6574, 0.0253], ["Se", 0.9195, 0.6593, 0.1683], ["W", 0.0828, 0.1596, 0.0975], ["Se", 0.7473, 0.8242, 0.0269], ["Se", 0.751, 0.825, 0.1708], ["W", 0.2498, 0.4905, 0.0986], ["Se", 0.9149, 0.1589, 0.0268], ["Se", 0.9181, 0.1598, 0.1704], ["W", 0.4168, 0.8246, 0.099], ["Se", 0.0837, 0.4905, 0.0262], ["Se", 0.0832, 0.494, 0.169], ["W", 0.4157, 0.3239, 0.0973], ["Se", 0.0791, 0.9894, 0.0262], ["Se", 0.0835, 0.9914, 0.168], ["W", 0.5828, 0.6582, 0.0996], ["Se", 0.25, 0.3257, 0.0258], ["Se", 0.2502, 0.3235, 0.1695], ["W", 0.7505, 0.9919, 0.099], ["Se", 0.4171, 0.6579, 0.0277], ["Se", 0.414, 0.6562, 0.172], ["W", 0.5837, 0.1582, 0.0979], ["Se", 0.2531, 0.8251, 0.0252], ["Se", 0.2491, 0.8258, 0.1691], ["W", 0.7511, 0.4918, 0.0981], ["Se", 0.4181, 0.1589, 0.0254], ["Se", 0.415, 0.1562, 0.1685], ["W", 0.9143, 0.8229, 0.0975], ["Se", 0.5839, 0.4932, 0.0271], ["Se", 0.583, 0.4893, 0.1698], ["W", 0.9163, 0.3252, 0.0983], ["Se", 0.584, 0.9907, 0.027], ["Se", 0.5836, 0.9922, 0.1704], ["Sc", 0.311, 0.5908, 0.2978], ["O", 0.2813, 0.3252, 0.6028], ["Zr", 0.9074, 0.1781, 0.5309], ["Sc", 0.9513, 0.5091, 0.7966], ["Sc", 0.3981, 0.5142, 0.7603], ["O", 0.3952, 0.8746, 0.6327], ["O", 0.0883, 0.0306, 0.8154], ["O", 0.3604, 0.0214, 0.3539], ["O", 0.9969, 0.0688, 0.3379], ["O", 0.8489, 0.4693, 0.7194], ["O", 0.9397, 0.7148, 0.4073], ["O", 0.3908, 0.8682, 0.7425], ["Zr", 0.1291, 0.3453, 0.6403], ["O", 0.9757, 0.6638, 0.5327], ["O", 0.8977, 0.1882, 0.4344], ["O", 0.9467, 0.2847, 0.6865], ["O", 0.6468, 0.9469, 0.6913], ["Zr", 0.0712, 0.175, 0.4102], ["Zr", 0.5582, 0.8375, 0.7663], ["O", 0.2472, 0.5508, 0.6141], ["O", 0.0862, 0.1826, 0.5011], ["Sc", 0.9469, 0.6119, 0.3311], ["O", 0.288, 0.0873, 0.737], ["O", 0.7041, 0.6097, 0.7255], ["O", 0.7682, 0.2364, 0.5067], ["O", 0.2113, 0.7697, 0.4281], ["Zr", 0.4421, 0.2001, 0.3936], ["O", 0.034, 0.9664, 0.4333], ["O", 0.1353, 0.1917, 0.6998], ["Zr", 0.7779, 0.3184, 0.6556], ["Sc", 0.1493, 0.5462, 0.4217], ["Sc", 0.4882, 0.0746, 0.764], ["Sc", 0.0737, 0.2926, 0.7652], ["O", 0.8471, 0.7016, 0.6274], ["O", 0.2795, 0.2354, 0.3996], ["Zr", 0.8452, 0.0683, 0.6767], ["O", 0.7691, 0.4794, 0.3749], ["O", 0.8053, 0.7213, 0.5042], ["O", 0.7983, 0.553, 0.2723], ["O", 0.7425, 0.9832, 0.5094], ["O", 0.3574, 0.3997, 0.4991], ["O", 0.5582, 0.644, 0.4478], ["O", 0.0237, 0.3628, 0.5721], ["O", 0.1675, 0.3807, 0.4072], ["Sc", 0.6629, 0.6942, 0.657], ["O", 0.7366, 0.8629, 0.6032], ["Zr", 0.2557, 0.9188, 0.6032], ["O", 0.4977, 0.8786, 0.4198], ["O", 0.2551, 0.5953, 0.5023], ["Zr", 0.3741, 0.4507, 0.4153], ["O", 0.0878, 0.6456, 0.8602], ["Zr", 0.0688, 0.9788, 0.7311], ["O", 0.9099, 0.0862, 0.8918], ["O", 0.7496, 0.1388, 0.6138], ["O", 0.9694, 0.7783, 0.757], ["Sc", 0.6702, 0.7779, 0.5222], ["O", 0.4538, 0.3913, 0.7172], ["O", 0.9751, 0.1122, 0.6037], ["O", 0.5074, 0.2826, 0.3064], ["O", 0.3208, 0.9667, 0.8317], ["O", 0.3865, 0.6807, 0.806], ["Sc", 0.5839, 0.9381, 0.6012], ["Sc", 0.9737, 0.6621, 0.6819], ["O", 0.4699, 0.5492, 0.3212], ["O", 0.7435, 0.9177, 0.3897], ["O", 0.1542, 0.4098, 0.281], ["O", 0.1165, 0.9665, 0.5434], ["Sc", 0.8228, 0.3669, 0.4337], ["Sc", 0.6944, 0.0456, 0.4371], ["O", 0.2182, 0.1249, 0.9089], ["Zr", 0.5663, 0.748, 0.3705], ["O", 0.1872, 0.6757, 0.3165], ["Zr", 0.5838, 0.2119, 0.5235], ["O", 0.6151, 0.2356, 0.7109], ["Zr", 0.0217, 0.006, 0.8953], ["O", 0.5897, 0.589, 0.5815], ["O", 0.5357, 0.418, 0.3987], ["O", 0.9755, 0.4496, 0.3632], ["O", 0.5005, 0.2404, 0.8117], ["O", 0.9013, 0.4979, 0.6117], ["O", 0.2512, 0.3309, 0.8143], ["O", 0.1256, 0.6503, 0.7456], ["O", 0.9148, 0.7953, 0.8832], ["O", 0.49, 0.7582, 0.5493], ["O", 0.3451, 0.1305, 0.6012], ["Sc", 0.3808, 0.8079, 0.494], ["Zr", 0.9115, 0.8809, 0.3661], ["Sc", 0.8162, 0.1277, 0.8296], ["O", 0.0062, 0.8174, 0.3059], ["Zr", 0.0668, 0.8155, 0.4761], ["Sc", 0.6262, 0.4056, 0.7593], ["Zr", 0.7846, 0.6967, 0.8002], ["O", 0.4669, 0.7973, 0.308], ["O", 0.5071, 0.0109, 0.5341], ["O", 0.3455, 0.6215, 0.3875], ["Sc", 0.9492, 0.907, 0.6029], ["O", 0.9463, 0.3318, 0.814], ["Zr", 0.3378, 0.8394, 0.3578], ["O", 0.65, 0.3384, 0.5941], ["Sc", 0.2827, 0.6909, 0.6826], ["Sc", 0.2614, 0.7655, 0.808], ["O", 0.4047, 0.181, 0.4847], ["Zr", 0.089, 0.5695, 0.5565], ["Sc", 0.7221, 0.5875, 0.435], ["O", 0.621, 0.0309, 0.8045], ["O", 0.214, 0.4547, 0.7178], ["O", 0.7199, 0.6918, 0.3546], ["O", 0.225, 0.8118, 0.5313], ["Zr", 0.7752, 0.5516, 0.5645], ["O", 0.613, 0.1918, 0.4244], ["Zr", 0.26, 0.1967, 0.5334], ["O", 0.9957, 0.486, 0.4765], ["O", 0.7108, 0.8246, 0.8031], ["O", 0.5581, 0.5318, 0.817], ["O", 0.9059, 0.102, 0.7638], ["Sc", 0.3314, 0.2317, 0.6744], ["O", 0.7144, 0.4403, 0.4886], ["O", 0.139, 0.7032, 0.6331], ["O", 0.1033, 0.9059, 0.6553], ["Zr", 0.3037, 0.1296, 0.8316], ["O", 0.7875, 0.5214, 0.8208], ["O", 0.4901, 0.6767, 0.7024], ["O", 0.8967, 0.9234, 0.6869], ["Sc", 0.3838, 0.5444, 0.5572], ["Zr", 0.633, 0.4947, 0.3158], ["H", 0.4865, 0.2176, 0.2761], ["H", 0.013, 0.4136, 0.3352], ["H", 0.1465, 0.3225, 0.2792], ["H", 0.0401, 0.8611, 0.2695], ["H", 0.246, 0.3499, 0.8543], ["H", 0.5381, 0.4961, 0.8554], ["H", 0.9638, 0.746, 0.8858], ["H", 0.0844, 0.6179, 0.8994]]}, "definitions": "The barrier for holes is the channel's valence edge less the insulator's, and that for electrons is the insulator's conduction edge less the channel's. By our own rule, the glass's valence edge passes over one filled level for every 20 anions, which in oxides usually puts it 0.2 to 0.7 eV under the highest, and with nitrogen can put it further. Its conduction edge passes over up to as many empty levels that are spread over fewer than ten atoms.", "run_times": ["r²SCAN and HSE06 on the channel in our DFT code, 2 runs (3 to 12 atoms): 24 to 45 s each on 16 vCPUs (AMD EPYC, Intel Xeon).", "melt, quench and vibrations of the glass with PET-MAD, 6 runs (99 atoms): 992 to 1,340 s each on 4 vCPUs (Intel Xeon).", "r²SCAN relaxation of the glass in our DFT code, 6 runs (99 atoms): 78 to 622 s each on 16 vCPUs (AMD EPYC, Intel Xeon).", "levels of the glass in our DFT code, once with HSE06 and twice with dielectric-dependent PBE0, 6 runs (99 atoms): 232 to 508 s each on 16 vCPUs (AMD EPYC, Intel Xeon).", "melt and quench of the film with PET-MAD, 16 runs (133 atoms): 1,274 to 2,651 s each on 4 vCPUs (AMD EPYC, Intel Xeon).", "relaxation of the sheet on the film with PET-MAD and D3, 16 runs (169 atoms): 392 to 756 s each on 4 vCPUs (AMD EPYC, Intel Xeon).", "r²SCAN+rVV10 relaxation of the stack in our DFT code, 16 runs (169 atoms): 79 to 287 s each on 16 vCPUs (AMD EPYC, Intel Xeon)."]}